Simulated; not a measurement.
{"formula": "RbSr4(BO3)3", "space_group": "Ama2", "property": "refractive index and optical absorption", "method": {"name": "r²SCAN by independent particles, moved to HSE06's gap, without excitons, local fields, phonons or spin–orbit coupling", "program": "dft", "known_error": "In our tests on 54 crystals with direct gaps over 1.2 eV, it missed the refractive index measured below the gap by 3% on average, while Abbe numbers were about a quarter too high, and absorption near the edge was often only half the measured."}, "notes": ["The onsets share the error of HSE06's gap. In our tests on 19 crystals other than halides to which it gave over 6 eV, HSE06 missed the measured gap, mostly an edge of absorption, by 0.65 eV on average, and was usually too narrow.", "The remaining notes are on the crystal's structure and ground state.", "The gap in r²SCAN is typically 20 to 30% too narrow, by our tests."], "structure": {"cell": {"a": 11.034, "b": 12.09, "c": 6.912}, "sites": [["Rb", "4b", 0.25, 0.0832, -0.0013], ["Sr", "4a", 0, 0, 0.4664], ["Sr", "4b", 0.25, 0.353, 0.2449], ["Sr", "8c", 0.0297, 0.2855, 0.6132], ["B", "4a", 0, 0, 0.8976], ["B", "4b", 0.25, 0.1248, 0.4373], ["B", "4b", 0.25, 0.3297, 0.8254], ["O", "4a", 0, 0, 0.0962], ["O", "4b", 0.25, 0.0421, 0.5715], ["O", "4b", 0.25, 0.3505, 0.6303], ["O", "8c", 0.0254, 0.4031, 0.2977], ["O", "8c", 0.1416, 0.1677, 0.3619], ["O", "8c", 0.1416, 0.3143, 0.9259]], "relaxed_in": "r²SCAN", "starting_structure": "a calculated one from the Materials Cloud three-dimensional crystals database, as copied in the data set Massive Atomic Diversity"}, "values": {"refractive_index_at_long_wavelengths": 1.7, "electronic_permittivity": 2.9, "refractive_index_at_589_nm": 1.72, "refractive_index_at_589_nm_by_polarisation": {"along a": 1.71, "along b": 1.71, "along c": 1.74}, "birefringence_at_long_wavelengths": 0.025, "birefringence_at_589_nm": 0.027, "abbe_number": 63, "onset_of_direct_absorption_at_1_per_μm_eV": 6.94, "onset_above_band_gap_eV": 0.83, "onset_of_direct_absorption_at_10_per_μm_eV": 7.64, "direct_absorption_at_589_nm_per_μm": 0, "efficiency_of_an_ideal_solar_cell_0.5_μm_thick_by_direct_absorption_percent": 0.0}, "ground_state": {"method": "r²SCAN", "program": "dft", "energy_above_hull_meV_per_atom": 0, "magnetic_order": "none"}, "notes_on_the_results": {"notes": ["Every transition is moved up by 1.02 eV, which makes the least direct gap 6.12 eV, as in HSE06. That is also its band gap, to within 0.02 eV.", "The transition across r²SCAN's least direct gap, at Γ, is weak: its Kane energy 2|p|²/m is 0.09 eV, as a mean over polarisations (0.26 along a, 0.00 along b and 0.00 along c). The first transition at that point whose mean Kane energy is 1 eV or more lies 0.96 eV higher.", "Direct absorption that is under 1 per μm, but can still matter in a thick piece, begins at the least direct gap of 6.12 eV.", "Some polarisation reaches 1 per μm at 6.68 eV, and at 7.11 eV all of them do, a spread of 0.43 eV. By axis, it is first reached at 6.68 eV along a, 7.11 eV along b and 7.08 eV along c.", "Up to 13 eV, the mean ε₂, smoothed, has a peak of 4.1 at 10.1 eV."]}, "run_times": {"this_property": ["HSE06 single point with band energies (34 atoms, 18 k-points, bands at 4 k-points): 54 s on 16 vCPUs (AMD EPYC).", "r²SCAN single point with independent-particle optics, 2 runs (34 atoms, 48 k-points): 79 s (1 k-point for the optics, 103 empty bands) and 23 min (140 empty bands) on 4 vCPUs (AMD EPYC).", "Together these used 1.9 vCPU-hours."]}}